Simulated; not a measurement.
{"formula": "Ba4PtTi2O10", "space_group": "Cmce", "property": "elastic stiffness", "method": {"name": "r²SCAN, from the stresses under strains of about 1% with the atoms relaxed, at 0 K", "program": "dft", "known_error": "In our tests of r²SCAN on semiconductors and insulators without moments, the bulk modulus was typically 6% from the measured one (167 crystals), and the shear modulus 4%, mostly too high (57)."}, "notes": ["The constants are the independent ones, in Voigt's notation, with x along a and y in the plane of a and b.", "The first three moduli are a polycrystal's, as Hill's means of Reuss's and Voigt's bounds, and they give the sound speeds and the Debye temperature. The hydrostatic bulk modulus is a single crystal's, in the limit of zero pressure. The minimum conductivity is Cahill's estimate of what vibrations alone would carry in the same solid fully disordered, at high temperature, and isn't the crystal's.", "An elastically stable crystal can still have unstable vibrations.", "The values leave out spin–orbit coupling.", "The remaining notes are on the crystal's structure and ground state.", "In our tests on compounds of Rh, Ir, Pd, Pt or Au with oxygen or a halogen, the gap in r²SCAN was typically 30 to 50% narrower than HSE06's, which may itself be too wide.", "With spin–orbit coupling a gap in r²SCAN is usually too narrow, so it needn't be nearer the real one than the gap without."], "caution": "The crystal's structure or ground state is in some doubt; see the notes after the results.", "structure": {"cell": {"a": 5.786, "b": 13.403, "c": 13.134}, "sites": [["Ba", "8f", 0, 0.0306, 0.3593], ["Ba", "8f", 0, 0.2346, 0.1049], ["Pt", "4a", 0, 0, 0], ["Ti", "8f", 0, 0.1368, 0.8444], ["O", "8e", 0.25, 0.3767, 0.25], ["O", "8f", 0, 0.0352, 0.151], ["O", "8f", 0, 0.2302, 0.351], ["O", "16g", 0.2251, 0.1095, 0.9615]], "relaxed_in": "r²SCAN", "starting_structure": "a calculated one from the Materials Project"}, "values": {"bulk_modulus_GPa": 102, "shear_modulus_GPa": 48.7, "young_modulus_GPa": 126, "poisson_ratio": 0.29, "elastically_stable": true, "elastic_constants_GPa": {"C11": 192, "C12": 72.2, "C13": 60.3, "C22": 171, "C23": 73.6, "C33": 149, "C44": 56.6, "C55": 44.9, "C66": 42.8}, "density_g_per_cm3": 6.52, "hydrostatic_bulk_modulus_GPa": 102, "bulk_modulus_bounds_GPa": [102, 103], "shear_modulus_bounds_GPa": [48.2, 49.3], "universal_anisotropy_index": 0.12, "bulk_over_shear_modulus": 2.1, "young_moduli_along_x_y_z_GPa": [154, 124, 112], "linear_compressibilities_along_x_y_z_per_TPa": [2.82, 2.88, 4.14], "longitudinal_sound_speed_km_per_s": 5.06, "transverse_sound_speed_km_per_s": 2.73, "mean_sound_speed_km_per_s": 3.05, "debye_temperature_K": 368, "minimum_lattice_thermal_conductivity_W_per_m_K": 0.96}, "ground_state": {"method": "r²SCAN", "program": "dft", "energy_above_hull_meV_per_atom": 0, "magnetic_order": "none"}, "notes_on_the_results": {"notes": ["The remaining notes are on the crystal's structure and ground state.", "The ground state's band edges weren't searched for again with spin–orbit coupling, so its gap with that may be too wide."]}, "run_times": {"this_property": ["r²SCAN relaxation in a fixed cell for the elastic constants, 7 runs (34 atoms, 48 k-points): from 30 s (5 steps) to 48 s (7 steps) on 16 vCPUs (AMD EPYC), summing to 5.0 min."]}}